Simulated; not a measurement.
{"material": "amorphous Ge₁₄As₈Te₇₈", "nominal_atomic_percent": {"As": 8.0, "Ge": 14.0, "Te": 78.0}, "how_its_cells_were_made": "A learned potential (a NEP) cooled 6 melts of about 100 atoms (starting temperature 1200 K) at 0.7 K/ps, under 0.3 GPa, and another, PET-MAD, annealed them. VASP, in r²SCAN+rVV10 without spin, then relaxed each glass's atoms and volume at 0 K. The melts were cooled under a load, which was chosen to bring six trial glasses near their measured densities. So fast a quench leaves more disorder than a real glass has, and the composition may really crystallise or unmix.", "cell": "Number 2 of 6. One cell's values scatter about the glass's.", "atoms_in_the_cell": {"As": 8, "Ge": 14, "Te": 78}, "structure": {"method": "A learned potential's quench, last relaxed in r²SCAN+rVV10 by our DFT code.", "cubic_cell_side_angstrom": 15.269, "positions_angstrom": {"As": [[9.16, 12.97, 2.96], [5.85, 11.43, 4.52], [9.48, 6.44, 0.97], [6.12, 2.3, 13.98], [9.22, 9.03, 11.89], [1.03, 8.26, 9.34], [12.02, 9.58, 0.54], [10.51, 1.05, 10.37]], "Ge": [[3.14, 14.76, 14.63], [2.21, 1.0, 6.96], [10.06, 1.37, 7.97], [9.19, 14.15, 10.19], [2.38, 11.91, 4.32], [0.75, 1.91, 10.42], [5.78, 11.35, 11.28], [14.95, 10.39, 2.44], [14.26, 15.16, 13.71], [13.25, 10.33, 8.93], [10.05, 3.53, 2.68], [2.37, 7.5, 4.51], [0.66, 4.59, 2.18], [11.43, 14.77, 0.26]], "Te": [[8.84, 5.77, 3.47], [12.04, 7.02, 1.1], [0.6, 6.86, 7.09], [9.75, 1.11, 3.76], [6.99, 13.84, 4.12], [3.46, 8.25, 8.31], [0.86, 0.68, 0.17], [10.88, 3.56, 6.79], [6.65, 14.81, 10.07], [13.08, 6.5, 7.24], [4.18, 5.05, 12.68], [7.49, 6.07, 7.48], [4.83, 14.53, 1.37], [0.13, 9.56, 13.53], [4.94, 3.46, 5.92], [11.81, 9.23, 12.44], [13.85, 3.52, 1.0], [7.24, 8.91, 8.2], [0.54, 10.8, 8.84], [0.28, 14.72, 11.42], [12.93, 12.96, 14.36], [6.51, 12.18, 8.89], [9.38, 12.37, 12.14], [11.87, 10.6, 6.71], [4.14, 11.3, 2.48], [12.14, 0.2, 2.69], [14.31, 2.37, 8.52], [1.77, 7.61, 12.53], [9.8, 5.21, 8.99], [15.06, 6.53, 3.67], [7.88, 3.39, 5.71], [5.07, 8.33, 5.31], [0.6, 12.56, 1.35], [5.99, 6.23, 14.41], [13.25, 14.44, 9.34], [5.76, 7.27, 2.81], [9.69, 3.9, 0.14], [3.94, 12.52, 6.28], [3.15, 8.19, 1.79], [3.32, 12.19, 11.15], [12.83, 7.97, 10.1], [0.6, 2.82, 5.97], [12.51, 8.33, 5.18], [12.52, 4.08, 3.4], [3.1, 1.83, 9.28], [9.39, 12.91, 7.84], [5.61, 1.91, 1.22], [0.59, 13.74, 4.01], [11.47, 14.62, 6.94], [8.2, 2.24, 10.94], [4.1, 4.65, 3.32], [8.89, 6.3, 11.81], [8.27, 10.49, 2.51], [4.3, 0.86, 12.75], [11.33, 5.46, 12.75], [5.58, 8.93, 14.14], [8.44, 1.07, 13.52], [6.86, 12.59, 13.29], [2.69, 12.25, 13.82], [9.65, 9.38, 9.33], [9.48, 10.1, 0.08], [0.82, 9.83, 4.82], [1.13, 13.94, 7.07], [12.43, 12.09, 10.72], [15.21, 8.29, 0.85], [0.66, 3.34, 12.61], [12.36, 10.74, 2.88], [4.38, 0.71, 5.53], [8.91, 14.05, 0.51], [2.0, 2.62, 3.33], [2.68, 5.51, 0.73], [14.94, 5.73, 11.57], [7.48, 1.17, 7.5], [5.69, 5.17, 10.23], [12.11, 1.44, 13.8], [3.36, 5.5, 8.8], [5.97, 8.74, 11.32], [12.37, 4.06, 10.58]]}}, "density": {"method": "The volume that VASP's r²SCAN+rVV10 gave after the learned potential's quench.", "known_error": "It was about 4% under the measured density in 32 chalcogenide glasses and films.", "g_per_cm3": 5.4}, "thermal_conductivity": {"method": "Calculated by the harmonic theory of Allen and Feldman, in r²SCAN+rVV10 without spin, by our plane-wave PAW DFT code. That relaxed the cell's atoms again at its volume, to 0.003 eV/Å, and found its force constants by perturbation theory, at 300 eV and Γ. They were interpolated to 4×4×4 wavevectors, with the long-ranged forces of the Born charges. A mode's diffusivity sums its couplings to the others by the heat flux, and we gave that sum's delta function a Gaussian's standard deviation of 0.27 meV, which is four spacings of the lower half of the modes. The modes have Bose–Einstein statistics, and the structure is frozen at every temperature. Anharmonicity, the long free paths of sound waves, any electrons' heat and a film's interfaces are left out.", "known_error": "It usually reads low, and it failed its check on changes. For about 35 chalcogenide glasses and films at room temperature, it gave a median of about 0.75 of the measured value, and 0.6 to 1.15 for eight in ten. Most bulk selenides read about 0.7, as did Ge₂Sb₂Te₅, the best-measured film, while one laboratory's films and two Te-rich glasses mostly read high. It followed the changes among bulk Ge–Ga–Se glasses, but among like tellurides it did worse than assuming none. Other temperatures are unchecked, and many such glasses soften or crystallise below 600 K.", "cautions": ["Some of these results are doubtful; see the notes after them."], "at_300_k_w_per_m_k": 0.123, "along_x_y_and_z_at_300_k_w_per_m_k": [0.127, 0.124, 0.116], "by_temperature_w_per_m_k": {"100 K": 0.116, "150 K": 0.12, "200 K": 0.122, "250 K": 0.122, "300 K": 0.123, "400 K": 0.123, "500 K": 0.123, "600 K": 0.123}, "notes_on_the_results": {"cautions": ["In this cell, some interpolated modes away from Γ are imaginary, and are left out."]}}, "dielectric_response": {"method": "Perturbation theory in r²SCAN+rVV10 by our DFT code, on one shifted k-point, with the ions' part from the harmonic modes at Γ. One soft mode can dominate that part in a cell.", "known_error": "These weren't checked against measurements, and defect levels in a quenched cell's gap can inflate them. In 99 chalcogenide cells the electronic constant was a median 6% above that of a method in VASP, and the static one 9%. In this cell, the program warned that the k-points may be too few for this response.", "electronic_dielectric_constant": 18.5, "static_dielectric_constant": 39.6, "mean_born_charges_e": {"As": 1.43, "Ge": 2.1, "Te": -0.52}}, "run_times": ["r²SCAN+rVV10 relaxation, perturbation theory with a field and Allen–Feldman sums in our DFT code (100 atoms): 3,078 s on 16 vCPUs (AMD EPYC)."]}